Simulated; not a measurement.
{"formula": "CaCuPu2O8", "space_group": "Cmmm", "property": "band gap", "method": {"name": "HSE06, without phonons or spin–orbit coupling", "program": "our DFT code", "known_error": "We have no test on such magnets, and in our tests on four magnetic dioxides of actinides HSE06 missed the measured gap by 0.3 eV on average."}, "notes": ["The least direct gap is taken within one spin.", "HSE06 can hold up moments and open a false gap in a compound of more than divalent copper that is really a metal.", "Spin–orbit coupling, which is left out, splits a partly filled f shell, and may change this gap markedly.", "Coordinates of k are in the reciprocal axes of the conventional cell.", "The remaining notes are on the crystal's structure and ground state.", "A partly filled 5f shell has several states in r²SCAN, and a calculation can end in one that is up to 0.1 eV per atom above the lowest, with another gap and another ranking of the magnetic orders.", "r²SCAN puts the filled 5f levels of plutonium too high and the empty ones too low, so the real gap may be much wider than r²SCAN's, as it was by 1.5 to 2 eV in our tests of three dioxides.", "r²SCAN can choose the wrong magnetic order, or give one to a crystal that really has none."], "caution": "The crystal's structure or ground state is in some doubt; see the notes after the results.", "values": {"band_gap_eV": 2.23, "gap_type": "indirect, but nearly direct", "valence_top_at": "zone-boundary point k = (0.5, 0.5, 0.5)", "conduction_bottom_at": "zone-boundary point k = (0, 1, 0.5)", "least_direct_gap_eV": 2.24, "least_direct_gap_at": "zone-boundary point k = (0, 1, 0.5)", "band_gap_with_spin_orbit_eV": null}, "structure": {"cell": {"a": 6.653, "b": 6.797, "c": 6.966}, "sites": [["Ca", "2a", 0, 0, 0], ["Cu", "2d", 0, 0, 0.5], ["Pu", "4l", 0, 0.5, 0.2555], ["O", "4i", 0, 0.3208, 0], ["O", "4j", 0, 0.2941, 0.5], ["O", "8o", 0.2164, 0, 0.2646]], "relaxed_in": "r²SCAN", "starting_structure": "a calculated one from the Alexandria database"}, "ground_state": {"method": "r²SCAN", "program": "our DFT code", "energy_above_hull_meV_per_atom": 121, "band_gap_eV": 0.11, "band_gap_with_spin_orbit_eV": 0.1, "magnetic_order": "ferrimagnetic", "kind_of_order_is_decided_in_this_method": false}, "repeats": [{"of": "relaxation and ground state", "report": ["Where the record gives no value, any figure that this repeat has for it isn't a value either.", "VASP relaxed CaCuPu₂O₈ again in r²SCAN, from our DFT code's structure but with its own starting spins, with VASP's own PAW files and energies of the elements. Our DFT code's values are in brackets.", "It has space group Cmm2, where our DFT code's has space group Cmmm, and no atom shifted by more than 0.126 Å within the cell.", "Formation energy: −2.458 eV per atom (−2.430).", "Volume: 13.17 Å³ per atom (13.13).", "Gap in HSE06: 2.01 eV (2.23).", "Gap in r²SCAN: 0.13 eV (0.11).", "Net moment: 5.00 μB per formula unit (3.00).", "Largest site moment: 2.45 μB (1.90).", "In r²SCAN the two codes' formation energies differed by 0.02 to 0.12 eV per atom in over a third of the compounds of Ce and U to Cm that were tested. The cause may lie in their PAW files, or in f electrons that settle in different orbitals, which neither code searches for.", "Magnetism: ferromagnetic, with a net moment of 5.00 μB per formula unit (μ₀M = 0.369 T). The moments within atomic spheres, whose radii are about 0.4 of each atom's shortest bond and so grow with it, are Cu 0.63, Pu2 2.45, Pu1 1.39, O4 −0.09, O1 −0.14, O2 −0.06 μB.", "This is the lowest state found from 15 collinear starts. On the structure relaxed from parallel spins, rougher runs with fewer k-points give the states these energies in meV per Cu or Pu atom, by the share of pairs that are opposed: none of Pu–Pu at 3.38 Å, none at 3.53 Å, none of Cu–Pu at 3.75 Å, all at 3.80 Å and all of Pu–Pu at 4.77 Å, −3.3; parallel, 0; none of Pu–Pu at 3.38 Å, all at 3.53 Å, none of Cu–Pu at 3.75 Å, all at 3.80 Å and all of Pu–Pu at 4.77 Å, +30; all of Pu–Pu at 3.38 Å, none at 3.53 Å and half at 4.77 Å (no moment on Cu), +125. With each relaxed and with the full k-points, the best other state, with Cu opposed to Pu, lies 7.9 meV per Cu or Pu atom higher. The list leaves out further states, from +81 up.", "The best other state has relaxed into a structure that differs from this one by shifts of up to 0.13 Å. A start with parallel spins that is relaxed from there falls into another state of its spins, and reaches no clearly lower form."], "run_times": {"this_calculation": ["The learned potential PET-OMat, finite-difference Hessian to precondition DFT's relaxation, 9 runs: from 8 s to 14 s (both of those: 12 atoms) on 4 vCPUs, summing to 1.8 min."]}}], "notes_on_the_results": {"notes": ["Both edges belong to the majority spin.", "HSE06 with spin–orbit coupling isn't set up here for magnets. The change that the coupling makes in r²SCAN would leave a gap of 2.22 eV, but what it does to this partly filled shell there needn't hold in HSE06.", "The remaining notes are on the crystal's structure and ground state.", "The ground state's moments on plutonium are the spins alone, without the orbital moments that spin–orbit coupling brings. The real moments on plutonium, and their order, may be quite different, or they may vanish.", "The magnetic order is undecided, since the lowest states are too close to rank with confidence.", "The gap depends on the order: in r²SCAN and on the same k-points, another state, with opposed spins and no net moment, has a gap that is 0.29 eV wider.", "A distortion to a lower symmetry strains the crystal by up to 0.8% and shifts atoms by up to 0.09 Å, which is averaged out in the structure that is given."]}, "run_times": {"this_property": ["Our DFT code, HSE06 single point with band energies, 2 runs (12 atoms, 48 k-points, bands at 5 k-points, spin-polarised): 5.3 to 8.6 min each on 16 vCPUs (Intel Xeon).", "Our DFT code, PBEsol+U single point, 2 runs (12 atoms, 3×3×3 k-mesh, spin-polarised): 28 s to 2.7 min each on 4 vCPUs (Intel Xeon).", "Our DFT code, PBEsol+U search for the lowest filling of the orbitals (12 atoms, 3×3×3 k-mesh, spin-polarised, light settings): 3.8 min on 4 vCPUs (Intel Xeon).", "Together these used 4.2 vCPU-hours."]}}